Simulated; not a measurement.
{"formula": "Tl5Mg3Br12", "space_group": "P-62m", "property": "electric field gradients and quadrupole couplings", "method": {"name": "r²SCAN+rVV10", "program": "dft", "known_error": "In our tests on 74 crystals, 83 quadrupole couplings of various elements lay typically 10% from the measured ones, and within 25% four times in five, though small ones can be far off."}, "notes": ["The gradients are for atoms at rest. Vzz is the tensor's principal value of largest size. A coupling is the size of eQVzz/h, for the isotope's tabulated quadrupole moment Q (Stone, IAEA, INDC(NDS)-0833, 2021). A site's number counts its element's sites in the structure's order.", "Spin–orbit coupling is left out, which can move the gradients at and beside Tl. In our tests it moved some heavy elements' by next to nothing, and Bi's in Bi₂Se₃ by over half.", "We haven't compared a gradient at Tl1 and Tl2 with measurement, so the known error doesn't cover it."], "caution": "Some of these results are doubtful; see the notes after them.", "values": {"sites": {"Tl1": {"Vzz_1e21_V_per_m2": -2.06, "asymmetry": 0.0}, "Tl2": {"Vzz_1e21_V_per_m2": -8.21, "asymmetry": 0.61}, "Mg": {"Vzz_1e21_V_per_m2": -0.25, "asymmetry": 0.4, "isotope": "25Mg", "quadrupole_coupling_size_MHz": 1.2, "highest_NQR_line_MHz": 0.35}, "Br1": {"Vzz_1e21_V_per_m2": -11.3, "asymmetry": 0.23, "Vzz_axis": "at right angles to c", "isotope": "79Br", "quadrupole_coupling_size_MHz": 84.5, "highest_NQR_line_MHz": 42.6}, "Br2": {"Vzz_1e21_V_per_m2": 5.19, "asymmetry": 0.09, "Vzz_axis": "along c", "isotope": "79Br", "quadrupole_coupling_size_MHz": 38.8, "highest_NQR_line_MHz": 19.4}, "Br3": {"Vzz_1e21_V_per_m2": 10.4, "asymmetry": 0.76, "Vzz_axis": "at right angles to c", "isotope": "79Br", "quadrupole_coupling_size_MHz": 77.9, "highest_NQR_line_MHz": 42.5}}}, "structure": {"cell": {"a": 13.136, "c": 3.989}, "sites": [["Tl", "2c", "1/3", "2/3", 0], ["Tl", "3f", 0.2815, 0, 0], ["Mg", "3g", 0.669, 0, 0.5], ["Br", "3f", 0.534, 0, 0], ["Br", "3f", 0.8113, 0, 0], ["Br", "6k", 0.2093, 0.4462, 0.5]], "relaxed_in": "r²SCAN+rVV10", "starting_structure": "a guess, made by putting other elements into a known structure and scaling its cell"}, "ground_state": {"method": "r²SCAN+rVV10", "program": "dft", "energy_above_hull_meV_per_atom": 41, "magnetic_order": "none"}, "notes_on_the_results": {"notes": ["By Löwdin's projections, Br1's p orbital along the axis of Vzz holds 1.91 electrons, and the two across it 1.86 each on average; Br2's p orbital along the axis of Vzz holds 1.87 electrons, and the two across it 1.85 each on average; Br3's p orbital along the axis of Vzz holds 1.72 electrons, and the two across it 1.84 each on average. These counts move charge from anions to cations, so they compare only between sites with like neighbours, and to about 0.03 electron. In our tests an imbalance of under 0.2 electron followed the gradient poorly.", "At Tl1, Tl2 and Mg, a coarser mesh of k-points may change the gradient by up to a quarter, or by 0.04 × 10²¹ V/m² where it is small.", "The remaining notes are on the crystal's structure and ground state.", "In our runs, under 1% of the halogen-rich crystals that began from a measured structure were metals without moments. So the real crystal may distort, split its valences or take moments, and have a gap, though HSE06 seldom opened one in such a metal's own structure."]}, "run_times": {"this_property": ["r²SCAN+rVV10 single point with electric field gradients, 2 runs (20 atoms): 35 s (208 k-points) and 36 s (400 k-points) on 16 vCPUs (Intel Xeon).", "r²SCAN+rVV10 single point (20 atoms, 208 k-points): 51 s on 16 vCPUs (Intel Xeon).", "Together these used 33 vCPU-minutes."]}}